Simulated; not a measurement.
{"formula": "YbPtSi", "space_group": "Pnma", "property": "band gap", "method": {"name": "HSE06, without phonons or spin–orbit coupling", "program": "dft", "known_error": "In our tests HSE06 closed several narrow gaps, of up to 0.3 eV, and an optical one of 0.75 eV. A zero can also be false where the real crystal has a lower symmetry."}, "notes": ["The remaining notes are on the crystal's structure and ground state.", "r²SCAN binds trivalent Yb too weakly, by about 0.6 eV for each Yb atom beyond its usual error, and divalent YbCl₂ by 0.4, in our tests against measurement. It also puts Yb's filled 4f levels too high, which narrows the gap of a compound of divalent Yb or closes it."], "caution": "The crystal's structure or ground state is in some doubt; see the notes after the results.", "structure": {"cell": {"a": 6.995, "b": 4.293, "c": 7.28}, "sites": [["Yb", "4c", 0.0047, 0.25, 0.1968], ["Pt", "4c", 0.3035, 0.25, 0.9107], ["Si", "4c", 0.1833, 0.25, 0.5855]], "relaxed_in": "r²SCAN", "starting_structure": "a calculated one from the Materials Project"}, "values": {"band_gap_eV": 0.0, "band_gap_with_spin_orbit_eV": null}, "ground_state": {"method": "r²SCAN", "program": "dft", "energy_above_hull_meV_per_atom": 0, "band_gap_eV": 0.0, "band_gap_with_spin_orbit_eV": 0.0, "magnetic_order": "none"}, "notes_on_the_results": {"notes": ["HSE06 with spin–orbit coupling wasn't run, since so plain a metal would have no gap with it either.", "The remaining notes are on the crystal's structure and ground state.", "Spin–orbit coupling takes the ground state's density of states at the Fermi level from 0.94 to 1.89 per eV per atom. So large a change may come from a sharp peak, and is then unreliable."]}, "run_times": {"this_property": ["HSE06 single point with band energies (12 atoms, 64 k-points, bands at 5 k-points): 2.9 min on 16 vCPUs (AMD EPYC)."]}}